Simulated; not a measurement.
{"formula": "Li2GaBS4", "space_group": "I-4", "property": "spin–orbit splittings at the band edges", "method": {"name": "r²SCAN with spin–orbit coupling", "program": "dft", "known_error": "In our tests on 11 semiconductors with no atom heavier than tellurium, r²SCAN's split-off energies were typically 5% under the measured ones (in Carrier and Wei, arXiv:cond-mat/0403409), while its gaps are usually too narrow, and its spin splittings have had only one test against measurement (Sakano et al., arXiv:1205.3005)."}, "notes": ["The bands, and so the gap, were made self-consistent with spin–orbit coupling, with no atom moved.", "The remaining notes are on the crystal's structure and ground state.", "The gap in r²SCAN is typically 20 to 30% too narrow, by our tests."], "structure": {"cell": {"a": 5.475, "c": 9.297}, "sites": [["Li", "2a", 0, 0, 0], ["Li", "2c", 0, 0.5, 0.25], ["Ga", "2b", 0, 0, 0.5], ["B", "2d", 0, 0.5, 0.75], ["S", "8g", 0.2021, 0.283, 0.6356]], "relaxed_in": "r²SCAN", "starting_structure": "a calculated one from the Alexandria database"}, "values": {"r²SCAN_gap_without_the_coupling_eV": 3.45, "r²SCAN_gap_with_the_coupling_eV": 3.44, "valence_top_at": "Γ", "conduction_bottom_at": "Γ", "valence_spin_splitting_meV": 0, "valence_spin_splitting_coefficient_α_eV_Å": 0.05, "conduction_spin_splitting_meV": 0, "conduction_spin_splitting_coefficient_α_eV_Å": "under 0.05"}, "ground_state": {"method": "r²SCAN", "program": "dft", "energy_above_hull_meV_per_atom": 16, "magnetic_order": "none"}, "notes_on_the_results": {"notes": ["Without the coupling, neither edge is a threefold level that lies clear of the other bands, so no split-off energy is given.", "Spins at the valence edge: the band's two branches lie within 1 meV of each other. Near Γ they part by 2αk, with a linear coefficient α of 0.05 eV Å across [0 0 1] and next to nothing along it. The spins turn the opposite way to k as k goes round the point, in Dresselhaus's pattern. Their component along any one axis makes up at most 50% of their squared length, with each direction of k weighted by its splitting squared. Rashba's pattern makes up 0% of the spins' squared length, with the same weights.", "Spins at the conduction edge: the band's two branches lie within 1 meV of each other. Near Γ they have no splitting that is linear in k, or one with a coefficient under 0.05 eV Å. The fit gives about 0.008, which is too small to be resolved here."]}, "run_times": {"this_property": ["r²SCAN+SOC single point with band energies (8 atoms, 75 k-points, with a search for the band edges over many further k-points): 13 s on 16 vCPUs (Intel Xeon)."]}}